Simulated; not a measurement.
{"title": "Electromigration: the electrons' wind on dissolved Zn as it jumps into a vacancy of Ru", "method": "Plane-wave PAW DFT, at 570 eV with a Fermi–Dirac smearing of 0.1 eV and no spin–orbit coupling, in a cell of 72 sites at the cold lattice. r²SCAN relaxed this named jump's ends, from shaken starts, and its path, by a nudged elastic band of five images, and searched its start and top for lower electronic states. Other routes through the crystal weren't searched here. On a spline through that band, and with no further relaxation, 9 images (half of them by symmetry) gave self-consistent Hamiltonians on 6×6×6 k-points, which the program projected on s, p and d orbitals on 2×2×2. The highest energy is that of a parabola through the top three. The wind is from our own script, and not from that program. It sets each Hamiltonian into the infinite crystal, solves for the scattered waves at the Fermi level (broadened by 0.06 eV) to all orders, fills them as a current would with one relaxation time for all, and sums their work on the atom and its yielding neighbours. Between images it interpolates the Hamiltonians by a cubic, and takes more points of that wherever the force peaks. PBEsol, RPBE and LAK take the same path, scaled to each one's own volume of the crystal, and start from the same spin state. This is a jump in the bulk, whereas atoms in a thin line mostly move along its boundaries and faces. LAK's energies aren't given.", "our tests": "From cells of 64 sites to ones of 108 or 125, r²SCAN's K changed by 1 to 11% for the own atoms of Al, Cu and Mo, by 9 µΩ·cm (over half of a value near zero) for Rh's, and by 40% for Ni in NiAl. From about 100 sites to twice as many, it changed by 7% for that jump and by 4% for one of Al in CuAl2. Twice as many images changed it by 2% or less for Mn in Cu and Nb in Al3Nb, by 3 and 12 µΩ·cm (17% and nearly all, of values near zero) for Ir in IrAl and Rh in RhSi, and by 6 to 48% for Co in Cu, Rh, Ir, W and Co2Si, whose electronic state seems to switch on the way. A band of 11 images changed it by at most 5% in five crooked jumps, and twice the broadening raised Mo's by 11%. On unrelaxed jumps in PBEsol, a rough second route through the program's own linear response gave the force at the top within about 15% in Cu and Al and 35% in Mo. The single relaxation time is untested, and matters most where electrons and holes nearly cancel.", "lab check": "This method missed its lab check. Against 14 firmly measured effective charges times resistivities, nearly all in noble or simple metals, the main method had the wrong sign in 1 (sodium, whose cold cell distorted), and erred by a factor of 1.7 on average, with a wrong sign counted as tenfold. Against 14 less certain ones it had the wrong sign in 4, and the factor was 3.3. In transition metals its sign was wrong in 3 of 4. Most measurements include the direct force, and laboratories differ severalfold. We found none for Ru, Mo, Rh, Ir, W or a compound.", "host": {"formula": "Ru", "structure": "hcp", "space group": "P6_3/mmc (194)", "a, b and c in r²SCAN, Å": [2.705, 2.705, 4.264]}, "jump": {"sites": "from the Ru site to another", "length, Å": 2.64, "in units of a, b and c": [0.33, 0.67, 0.5], "its path, in r²SCAN": "With its copies this jump leads through the whole crystal."}, "result": {"about": "K is the current's work over the whole jump, divided by the jump's length, the charge e and the current density. It's negative where the atom is pushed along the electrons' flow, towards the anode, and K over the metal's resistivity is the wind's part of this jump's effective charge Z*. The field's direct force isn't in it. An element's measured Z* combines all the jumps that carry it through the crystal, and a solute's also has the flow of vacancies around it.", "the wind's coefficient K, in µΩ·cm, for a current along the jump": {"r²SCAN": 46, "PBEsol": 46, "RPBE": 47, "LAK": 46}, "K with the Fermi level 0.05 eV lower and higher, in r²SCAN": [47, 45], "direction": "As calculated, with the current along the jump, the wind pushes it against the electrons' flow in each method, and their range is 2% of their mean. K's real sign may be the opposite, since this method often had the wrong sign against the few, uncertain measurements in transition metals.", "K for other currents, over the jump's length in their direction, in r²SCAN": {"along c": 52, "across c": 34}, "the size of its mean force at 10 MA/cm², in r²SCAN, eV/µm": 0.046, "the highest energy over the start, with no current, eV": {"r²SCAN": 0.9, "PBEsol": 0.94, "RPBE": 0.81}, "rates": {"about": "The common logarithm of (kT/h) exp(−E/kT), per second, for this jump once the vacancy is there, with the highest energy as E. The prefactor is assumed, so it may be a power of ten or two off. In our tests, larger cells changed such barriers by up to 7%, or by up to about 2.5 powers of ten at 105 °C.", "105 °C": {"r²SCAN": 0.9, "PBEsol": 0.4, "RPBE": 2.1}, "400 °C": {"r²SCAN": 6.4, "PBEsol": 6.1, "RPBE": 7.1}}}, "along the path, in r²SCAN": {"the atom's progress along the jump at each image, Å": [0.07, 0.36, 0.67, 1.0, 1.32, 1.64, 1.97, 2.28, 2.58], "energy at each image, eV": [0.0, 0.16, 0.5, 0.79, 0.9, 0.79, 0.5, 0.16, 0.0], "K in each stretch between images, µΩ·cm": [77, 60, 38, 20, 20, 38, 60, 77], "its nearest atoms in r²SCAN, Å": {"at the start": ["2 Ru at 2.63", "2 Ru at 2.67", "1 Ru at 2.69", "2 Ru at 2.71", "2 Ru at 2.72", "2 Ru at 2.75"], "at the top": ["4 Ru at 2.44"]}, "the whole defect's resistivity, µΩ·cm per at.%": {"by our script, with Ziman's formula, along the jump": {"at the start": 10.1, "at the middle image": 10.7}, "at the start, as a mean over directions": {"by that formula": 11.3, "by the program's own solver, in r²SCAN": 11.0}}}, "series": ["The electrons' wind on dissolved Zn in conductors for wiring", "The electrons' wind on atoms that jump 2.64 Å into a vacancy of Ru"], "structures, in r²SCAN": {"crystal": {"primitive vectors, Å": [[2.7045, 0.0, 0.0], [-1.3523, 2.3422, 0.0], [0.0, 0.0, 4.2635]], "atoms, Å": ["Ru 0 1.5615 1.0659", "Ru 1.3523 0.7807 3.1976"], "supercell, in primitive vectors": [[2, 4, 0], [-4, -2, 0], [0, 0, 3]]}, "the jump's two sites, Å": [[0.0, 1.5615, 1.0659], [0.0, 3.1229, 3.1976]], "the atom and its nearest at the start, from its first site": ["Zn 0 0.033 0.058", "Ru -1.344 -0.773 2.172", "Ru 1.344 -0.773 2.172", "Ru 1.33 2.347 0.005", "Ru -1.33 2.347 0.005", "Ru 0 1.554 -2.161", "Ru -2.705 0.009 0.016", "Ru 2.705 0.009 0.016", "Ru -1.345 -0.782 -2.159", "Ru 1.345 -0.782 -2.159", "Ru 1.354 -2.356 -0.001", "Ru -1.354 -2.356 -0.001", "Ru 2.692 1.566 2.131", "Ru -2.693 1.566 2.131", "Ru 0 -3.121 2.133", "Ru 2.696 1.56 -2.114", "Ru -2.696 1.56 -2.114", "Ru 0 -3.122 -2.122", "Ru 0 0.034 4.266", "Ru 0 -0.001 -4.258"], "the atom and its nearest at the top, from its first site": ["Zn 0 0.781 1.066", "Ru 1.399 2.425 -0.077", "Ru -1.399 2.425 -0.077", "Ru -1.399 -0.863 2.209", "Ru 1.399 -0.863 2.209", "Ru 2.67 1.546 2.127", "Ru -2.67 0.015 0.004", "Ru -2.67 1.546 2.127", "Ru 2.67 0.016 0.004", "Ru 0 0.012 4.264", "Ru 0 1.549 -2.132", "Ru 1.348 -2.332 -0.004", "Ru -1.348 3.893 2.135", "Ru 1.348 3.893 2.135", "Ru -1.348 -2.332 -0.004", "Ru 1.32 2.32 4.259", "Ru -1.32 -0.758 -2.128", "Ru 1.32 -0.758 -2.128", "Ru -1.32 2.32 4.259", "Ru 0 4.681 0.005", "Ru 0 -3.12 2.127"]}, "run_times": ["r²SCAN relaxation of the perfect crystal (2 atoms): 9 s on 8 vCPUs (AMD EPYC).", "r²SCAN relaxations and nudged elastic band in the DFT code (71 atoms): 3,243 s on 16 vCPUs (AMD EPYC).", "r²SCAN single points along a jump, with their models in local orbitals, in the DFT code (71 atoms): 2,602 s on 16 vCPUs (Intel Xeon 6975P-C).", "PBEsol stresses of the perfect crystal, for its volume, in the DFT code (2 atoms): 14 s on 8 vCPUs (AMD EPYC).", "PBEsol single points along a jump, with their models in local orbitals, in the DFT code (71 atoms): 1,706 s on 16 vCPUs (Intel Xeon).", "RPBE stresses of the perfect crystal, for its volume, in the DFT code (2 atoms): 15 s on 8 vCPUs (AMD EPYC).", "RPBE single points along a jump, with their models in local orbitals, in the DFT code (71 atoms): 1,325 s on 16 vCPUs (AMD EPYC).", "LAK stresses of the perfect crystal, for its volume, in the DFT code (2 atoms): 19 s on 8 vCPUs (AMD EPYC).", "LAK single points along a jump, with their models in local orbitals, in the DFT code (71 atoms): 1,701 s on 16 vCPUs (AMD EPYC).", "r²SCAN residual resistivity in the DFT code (71 atoms): 463 s on 16 vCPUs (Intel Xeon)."]}